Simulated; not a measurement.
{"material": "amorphous SiO₂/largely crystalline HfO₂ with an oxide layer of 75% Pb and 25% Sc", "family": "dipole layers between amorphous silica and largely crystalline hafnia", "design": {"dopant": "Sc", "codopant": "Pb", "share": 75}, "added_cations_1e14_per_cm2": {"Pb": 5.44, "Sc": 1.81}, "method": "Learned potentials made this structure. NEP89 quenched the two films, and PET-MAD relaxed them, and then, with every mass set to 25 u, melted the middle of the stack at 5000 K, held it at 3200 K for 4.5 ps, cooled it to 1400 K in 9 ps and then to 100 K, and relaxed it. r²SCAN at 500 eV (PAW, Γ point, dipole correction) then relaxed it for up to 12 steps, towards 0.12 eV/Å. Atoms tagged 0 stayed where the potentials put them, and those tagged 2 moved as one body. The undoped stacks' and crystalline oxides' values were calculated beforehand in the DFT code, with the same PAW files. A threshold shift is the vacuum step of a blank, which is the same stack with a layer of HfO₂, less this stack's.", "check_against_measurements": "This method missed its check: for six elements, differences between mean shifts were 0.32 V off, where 0.25 was allowed and predicting no change gives 0.44. That supports a large change's direction, and not its size. The other quantities are unchecked. No measured shift was compared for Pb. Measured with Sc alone, in other stacks: −0.05 V for a whole film of its oxide, with fixed charge taken out (Adachi et al., ECS Transactions 11(4), 157, 2007).", "limits": "There is no silicon channel, gate metal or fixed charge, and the layer was put at the interface by hand. The potentials have no explicit long-range electrostatics. PET-MAD's energies favour large dipoles more than r²SCAN's do, so it probably exaggerates differences between layers. The slab's free faces can set its gap. The melt's height is fixed by an assumed volume for each oxide, which the added thickness mostly repeats.", "note": "This is one small glass. Its step scatters from glass to glass by 0.6 to 1.2 V, depending on the layer, so only the mean of many is a prediction. A state's shares are as the DFT code divides it among the atoms, and another division would give other shares.", "zero_of_the_shifts": "The blank only adds HfO₂ to HfO₂, which should shift nothing, yet its vacuum step lies 0.26 ± 0.05 V from that of the stack with no layer, for an unknown cause. So the zero of these shifts is unsure by about that much, and those from the blank were mostly more negative than the measured ones.", "threshold_shift_of_all_cells_V": {"mean": -0.781, "standard_error": 0.069, "cells": 127, "mean_from_the_stack_with_no_layer": -0.507}, "r2SCAN": {"vacuum_step_hafnia_less_silica_eV": 0.11, "slab_gap_eV": 3.442, "highest_filled_state_shares": {"O": 0.76, "Si": 0.0, "Hf": 0.02, "Sc": 0.01, "Pb": 0.2}, "lowest_empty_state_shares": {"O": 0.41, "Si": 0.04, "Hf": 0.03, "Sc": 0.01, "Pb": 0.5}, "threshold_shift_V": -0.858, "largest_force_left_eV_per_angstrom": 0.106, "dopants": {"Pb": {"effective_coordination_number": 3.09, "oxygen_bond_angstrom": 2.296, "share_of_its_oxygens_on_Si": 0.4, "share_of_its_oxygens_on_Hf": 0.6}, "Sc": {"effective_coordination_number": 5.79, "oxygen_bond_angstrom": 2.134, "share_of_its_oxygens_on_Si": 0.08, "share_of_its_oxygens_on_Hf": 0.92}}, "Si_O_Si_bridges": 44, "oxygens_on_one_Si": 7, "O_O_bonds": 0}, "structure_from_the_learned_potentials": {"cell_angstrom": [10.5, 10.5, 29.0], "elements": "O Si Si O Si Si O O O O O O O O Si Si O Si O O Si O Si O O O O O O O O O Si Si Si Si O Si O O O O O O O O O Si Si Si O O Si O Si Si Si O O Si O Si O O O O O O O O Si O O O O Hf O Hf Hf O O Hf O O Hf O O O O O O O O O Hf O O O O Hf Hf O Hf Hf Hf O O Hf O Hf O O Hf Hf Hf O Hf O Hf Hf O Hf O O O O O O O O O O O O Hf O O Hf O O Hf Hf O O Sc Pb O O O Pb O Pb Sc O Pb O O O O Pb Pb", "tags": "00111101010010011110101010000111100000111001111110000100010111100000100121211221211121122222111212121221122221222221121211111112212111122221121211111111111111111", "positions_angstrom": [[3.792, 8.636, 7.54], [7.759, 6.128, 5.807], [10.175, 1.136, 9.25], [4.984, 9.734, 12.04], [0.038, 8.691, 8.812], [1.152, 8.132, 11.605], [2.529, 9.743, 5.611], [4.125, 5.255, 9.771], [0.84, 8.974, 7.414], [9.573, 7.386, 8.82], [9.82, 1.981, 7.943], [0.315, 0.647, 5.923], [1.064, 8.45, 9.996], [5.934, 2.507, 5.517], [5.158, 8.145, 8.281], [4.928, 0.566, 13.035], [8.002, 2.888, 11.323], [3.212, 1.101, 9.013], [9.638, 10.422, 14.485], [5.305, 6.587, 7.899], [9.214, 9.714, 13.046], [7.894, 6.068, 7.418], [4.998, 5.249, 11.221], [7.062, 10.428, 5.471], [6.511, 3.24, 9.27], [6.581, 5.103, 5.359], [7.075, 1.338, 7.669], [5.059, 8.904, 5.234], [7.426, 7.683, 5.398], [4.896, 8.338, 9.87], [2.75, 8.529, 11.807], [3.657, 1.465, 12.52], [7.489, 4.034, 10.279], [0.003, 4.905, 5.946], [1.467, 10.311, 6.696], [2.9, 5.617, 5.74], [6.392, 8.9, 7.539], [5.436, 4.038, 5.824], [4.635, 3.73, 11.739], [4.761, 6.426, 12.242], [6.604, 0.896, 10.231], [0.161, 3.307, 5.793], [8.515, 2.015, 5.62], [6.612, 5.217, 10.911], [0.122, 9.125, 12.397], [0.304, 1.826, 10.446], [3.056, 2.378, 10.013], [7.422, 1.368, 11.604], [6.124, 1.709, 8.891], [7.073, 1.446, 6.05], [10.377, 5.223, 7.545], [4.625, 1.343, 8.248], [3.629, 8.592, 5.904], [8.768, 4.822, 9.588], [6.535, 8.962, 5.9], [9.963, 1.967, 6.323], [4.356, 5.309, 8.164], [8.633, 0.396, 12.014], [9.2, 5.596, 5.225], [3.312, 2.784, 11.602], [3.263, 10.323, 9.979], [3.928, 9.174, 10.904], [9.728, 10.103, 9.077], [1.372, 5.433, 5.272], [4.016, 4.548, 5.153], [2.956, 5.472, 7.366], [5.168, 4.098, 7.44], [2.117, 0.875, 7.77], [6.309, 1.4, 12.791], [3.246, 7.139, 5.332], [9.157, 5.873, 8.398], [4.804, 0.068, 14.529], [4.279, 7.422, 23.847], [2.524, 1.454, 18.167], [0.781, 10.236, 23.802], [7.716, 7.842, 18.651], [4.339, 9.105, 20.187], [0.781, 3.616, 22.312], [4.281, 8.868, 22.325], [9.513, 3.81, 18.17], [6.033, 5.031, 21.83], [2.472, 5.31, 19.658], [2.402, 6.882, 17.97], [7.757, 6.376, 20.037], [4.28, 3.615, 22.314], [2.078, 0.383, 15.45], [0.751, 3.893, 20.162], [6.033, 10.281, 21.84], [0.78, 4.982, 23.787], [7.778, 10.235, 23.801], [7.783, 4.982, 23.787], [2.531, 5.03, 21.831], [7.715, 3.853, 20.076], [0.795, 8.757, 16.534], [2.558, 0.083, 19.74], [7.778, 2.178, 23.843], [7.77, 2.784, 16.33], [7.778, 7.422, 23.846], [4.285, 2.25, 16.368], [6.03, 6.278, 23.417], [0.17, 0.196, 16.124], [4.278, 2.176, 23.845], [0.781, 8.869, 22.327], [9.518, 5.204, 19.702], [6.026, 0.03, 19.741], [2.531, 2.501, 22.03], [9.531, 7.755, 22.035], [7.78, 8.869, 22.326], [9.529, 10.282, 21.845], [7.669, 2.593, 18.404], [6.03, 7.755, 22.034], [2.53, 10.282, 21.843], [9.53, 6.276, 23.417], [9.529, 1.034, 23.426], [2.53, 6.277, 23.417], [0.824, 9.099, 20.016], [0.544, 7.85, 18.402], [0.78, 2.178, 23.842], [9.59, 0.02, 19.679], [6.03, 1.03, 23.424], [9.331, 9.101, 18.229], [4.344, 7.958, 18.371], [9.811, 1.078, 17.867], [6.096, 9.193, 18.223], [0.722, 6.377, 19.865], [4.263, 1.182, 20.025], [0.769, 1.148, 19.992], [9.529, 2.503, 22.031], [4.284, 10.234, 23.799], [5.959, 3.95, 18.082], [4.281, 4.981, 23.787], [4.215, 6.406, 19.779], [4.18, 8.37, 16.243], [7.889, 1.128, 19.807], [5.972, 5.293, 19.672], [9.531, 5.03, 21.83], [6.028, 2.502, 22.031], [7.779, 3.617, 22.313], [2.531, 7.756, 22.035], [4.306, 3.905, 20.157], [4.191, 2.609, 18.512], [2.53, 1.032, 23.425], [7.742, 9.118, 20.237], [0.78, 7.422, 23.846], [3.808, 10.46, 16.325], [2.358, 7.362, 15.62], [2.546, 3.991, 18.177], [0.918, 6.593, 11.939], [2.05, 3.559, 12.201], [1.039, 4.779, 10.688], [3.017, 9.536, 18.095], [5.852, 3.687, 15.722], [0.834, 2.579, 18.505], [5.966, 1.44, 18.238], [2.421, 2.58, 14.922], [0.512, 2.391, 16.107], [9.408, 6.603, 18.095], [8.071, 8.61, 13.208], [6.087, 6.685, 18.1], [9.553, 4.027, 15.915], [5.991, 7.924, 13.625]]}, "structure_after_r2SCAN": {"cell_angstrom": [10.5, 10.5, 29.0], "elements": "O Si Si O Si Si O O O O O O O O Si Si O Si O O Si O Si O O O O O O O O O Si Si Si Si O Si O O O O O O O O O Si Si Si O O Si O Si Si Si O O Si O Si O O O O O O O O Si O O O O Hf O Hf Hf O O Hf O O Hf O O O O O O O O O Hf O O O O Hf Hf O Hf Hf Hf O O Hf O Hf O O Hf Hf Hf O Hf O Hf Hf O Hf O O O O O O O O O O O O Hf O O Hf O O Hf Hf O O Sc Pb O O O Pb O Pb Sc O Pb O O O O Pb Pb", "tags": "00111101010010011110101010000111100000111001111110000100010111100000100121211221211121122222111212121221122221222221121211111112212111122221121211111111111111111", "positions_angstrom": [[3.792, 8.636, 7.54], [7.759, 6.128, 5.807], [10.198, 1.181, 9.281], [5.023, 9.734, 11.853], [0.084, 8.653, 8.817], [1.174, 8.033, 11.525], [2.529, 9.743, 5.611], [4.106, 5.218, 9.761], [0.84, 8.974, 7.414], [9.543, 7.409, 8.793], [9.82, 1.981, 7.943], [0.315, 0.647, 5.923], [1.172, 8.226, 9.89], [5.934, 2.507, 5.517], [5.158, 8.145, 8.281], [4.981, 0.448, 12.946], [7.956, 2.908, 11.34], [3.217, 1.069, 8.998], [9.477, 10.208, 14.216], [5.305, 6.587, 7.899], [9.107, 9.566, 12.757], [7.894, 6.068, 7.418], [4.976, 5.212, 11.217], [7.062, 10.428, 5.471], [6.553, 3.273, 9.227], [6.581, 5.103, 5.359], [7.075, 1.338, 7.669], [5.059, 8.904, 5.234], [7.426, 7.683, 5.398], [4.863, 8.266, 9.853], [2.736, 8.522, 11.789], [3.723, 1.418, 12.517], [7.482, 4.063, 10.285], [0.003, 4.905, 5.946], [1.467, 10.311, 6.696], [2.9, 5.617, 5.74], [6.392, 8.9, 7.539], [5.436, 4.038, 5.824], [4.722, 3.645, 11.665], [4.631, 6.337, 12.256], [6.546, 0.94, 10.208], [0.161, 3.307, 5.793], [8.515, 2.015, 5.62], [6.589, 5.249, 10.893], [0.047, 9.029, 12.13], [0.278, 1.973, 10.441], [3.062, 2.322, 10.015], [7.405, 1.363, 11.558], [6.114, 1.75, 8.87], [7.073, 1.446, 6.05], [10.377, 5.223, 7.545], [4.625, 1.343, 8.248], [3.629, 8.592, 5.904], [8.771, 4.845, 9.604], [6.535, 8.962, 5.9], [9.963, 1.967, 6.323], [4.356, 5.309, 8.164], [8.625, 0.356, 11.801], [9.2, 5.596, 5.225], [3.381, 2.728, 11.587], [3.211, 10.256, 9.906], [3.902, 9.138, 10.852], [9.889, 10.111, 9.169], [1.372, 5.433, 5.272], [4.016, 4.548, 5.153], [2.956, 5.472, 7.366], [5.168, 4.098, 7.44], [2.117, 0.875, 7.77], [6.348, 1.332, 12.792], [3.246, 7.139, 5.332], [9.157, 5.873, 8.398], [4.902, -0.302, 14.331], [4.204, 6.968, 23.269], [2.463, 0.995, 17.57], [0.706, 9.783, 23.224], [7.665, 7.426, 18.042], [4.269, 8.656, 19.603], [0.706, 3.163, 21.734], [4.206, 8.414, 21.747], [9.436, 3.466, 17.617], [5.958, 4.578, 21.253], [2.404, 4.878, 19.078], [2.335, 6.421, 17.401], [7.69, 5.964, 19.439], [4.205, 3.162, 21.736], [1.951, 0.124, 14.958], [0.686, 3.476, 19.59], [5.958, 9.828, 21.263], [0.705, 4.528, 23.209], [7.703, 9.782, 23.224], [7.708, 4.529, 23.209], [2.456, 4.576, 21.253], [7.656, 3.417, 19.508], [0.768, 8.356, 15.952], [2.468, -0.352, 19.189], [7.703, 1.724, 23.265], [7.674, 2.427, 15.786], [7.703, 6.969, 23.268], [4.233, 1.88, 15.858], [5.954, 5.824, 22.839], [0.091, -0.172, 15.765], [4.203, 1.722, 23.267], [0.706, 8.416, 21.75], [9.445, 4.817, 19.142], [5.95, -0.408, 19.175], [2.456, 2.048, 21.452], [9.456, 7.302, 21.458], [7.705, 8.415, 21.748], [9.454, 9.828, 21.268], [7.677, 2.104, 17.87], [5.954, 7.301, 21.456], [2.455, 9.829, 21.265], [9.455, 5.823, 22.839], [9.454, 0.581, 22.848], [2.455, 5.824, 22.839], [0.737, 8.665, 19.461], [0.508, 7.444, 17.831], [0.705, 1.724, 23.264], [9.472, -0.405, 19.153], [5.955, 0.577, 22.846], [9.307, 8.755, 17.605], [4.284, 7.515, 17.799], [9.507, 0.795, 17.424], [6.025, 8.763, 17.64], [0.66, 5.964, 19.29], [4.183, 0.737, 19.454], [0.683, 0.706, 19.389], [9.454, 2.049, 21.454], [4.209, 9.78, 23.221], [5.876, 3.524, 17.539], [4.206, 4.528, 23.21], [4.159, 5.966, 19.183], [4.077, 7.945, 15.675], [7.769, 0.691, 19.358], [5.921, 4.859, 19.099], [9.456, 4.576, 21.252], [5.953, 2.049, 21.453], [7.704, 3.164, 21.735], [2.456, 7.302, 21.457], [4.223, 3.479, 19.591], [4.156, 2.181, 17.98], [2.455, 0.579, 22.847], [7.698, 8.668, 19.639], [0.705, 6.969, 23.268], [3.588, 10.154, 15.923], [2.284, 6.871, 15.042], [2.474, 3.546, 17.591], [0.984, 6.509, 11.942], [2.144, 3.553, 12.162], [1.113, 4.713, 10.636], [2.875, 9.05, 17.564], [5.793, 3.396, 15.234], [0.737, 2.195, 17.971], [5.926, 1.014, 17.696], [2.298, 2.469, 14.746], [0.376, 2.004, 15.782], [9.361, 6.23, 17.514], [7.954, 8.482, 12.83], [6.04, 6.254, 17.5], [9.437, 3.652, 15.373], [5.906, 7.847, 13.674]]}, "run_times": ["melt and quench of 2 cells with the learned potential PET-MAD, 64 runs (161 atoms): 2,574 to 8,389 s each on 4 vCPUs (AMD EPYC, Intel Xeon).", "r²SCAN relaxation, 128 runs (161 atoms): 114 to 1,259 s each on 16 vCPUs (AMD EPYC, Intel Xeon).", "HSE06 single point, 4 runs (161 atoms): 429 to 962 s each on 16 vCPUs (AMD EPYC, Intel Xeon)."]}